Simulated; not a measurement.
{"formula": "Rb3LuF6", "space_group": "C2/m", "property": "spin–orbit splittings at the band edges", "method": {"name": "r²SCAN with spin–orbit coupling", "program": "dft", "known_error": "In our tests on 11 semiconductors with no atom heavier than tellurium, r²SCAN's split-off energies were typically 5% under the measured ones (in Carrier and Wei, arXiv:cond-mat/0403409), while its gaps are usually too narrow, and its spin splittings have had only one test against measurement (Sakano et al., arXiv:1205.3005)."}, "notes": ["The bands, and so the gap, were made self-consistent with spin–orbit coupling, with no atom moved.", "The crystal has an inversion, which with time reversal keeps every level twofold, so no band's spins are split.", "r²SCAN puts lutetium's filled 4f level too high, so it may form the valence top here or mix into it, where a real crystal's doesn't.", "The remaining notes are on the crystal's structure and ground state.", "r²SCAN puts Lu's filled 4f levels above fluorine's 2p band, so a fluoride's gap can be too narrow in r²SCAN. In our tests two Lu fluorides' gaps lay 1.2 to 1.3 eV under those with Y in place of Lu, against 0.2 to 0.3 in HSE06.", "The gap of a halide in r²SCAN is typically 25 to 35% too narrow, by our tests."], "caution": "The crystal's structure or ground state is in some doubt; see the notes after the results.", "structure": {"cell": {"a": 11.231, "b": 6.548, "c": 6.708, "beta": 123.7}, "sites": [["Rb", "2a", 0, 0, 0], ["Rb", "4i", 0.244, 0, 0.7274], ["Lu", "2d", 0, 0.5, 0.5], ["F", "4i", 0.2892, 0, 0.1803], ["F", "8j", 0.0646, 0.2717, 0.3519]], "relaxed_in": "r²SCAN", "starting_structure": "a calculated one from the Alexandria database"}, "values": {"r²SCAN_gap_without_the_coupling_eV": 5.82, "r²SCAN_gap_with_the_coupling_eV": 5.18, "valence_top_at": "Γ", "conduction_bottom_at": "Γ", "valence_spin_splitting_meV": 0, "valence_spin_splitting_coefficient_α_eV_Å": 0, "conduction_spin_splitting_meV": 0, "conduction_spin_splitting_coefficient_α_eV_Å": 0}, "ground_state": {"method": "r²SCAN", "program": "dft", "energy_above_hull_meV_per_atom": 9, "magnetic_order": "none"}, "notes_on_the_results": {"notes": ["Without the coupling, neither edge is a threefold level that lies clear of the other bands, so no split-off energy is given.", "The remaining notes are on the crystal's structure and ground state.", "The crystal lies 9 meV per atom above another structure of this formula, one built by analogy with a form of Rb₃LuCl₆, in space group C2/c."]}, "run_times": {"this_property": ["r²SCAN+SOC single point with band energies (10 atoms, 48 k-points, with a search for the band edges over many further k-points): 18 s on 16 vCPUs (Intel Xeon)."]}}